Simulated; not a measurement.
{"formula": "Sc6Rh2Ag", "space_group": "Immm", "property": "plasma frequency and Fermi velocity", "method": {"name": "r²SCAN", "program": "The DFT code and BoltzTraP2 26.3.1", "known_error": "In our tests on 28 metals, its plasma frequencies missed the measured ones by 13% in the median and were mostly too high, most of all in the magnets Fe and FeSn, at 1.7 and 2.6 times the measured."}, "notes": ["BoltzTraP2 interpolated the bands from 1728 irreducible k-points. The sums over the Fermi surface are at 300 K, without spin–orbit coupling. The plasma frequency is Drude's, unscreened. All electrons are taken to have one mean free path λ, which isn't calculated. Correlations that make electrons heavier are left out."], "values": {"plasma_frequency_eV": 1.58, "rms_fermi_velocity_1e5_m_per_s": 1.38, "resistivity_times_mean_free_path_1e-16_ohm_m2": 29.7, "lowest_plasma_frequency_eV": 1.32, "highest_plasma_frequency_eV": 1.76, "resistivity_times_mean_free_path_along_best_axis_1e-16_ohm_m2": 25.4, "resistivity_times_mean_free_path_along_worst_axis_1e-16_ohm_m2": 39.3}, "structure": {"cell": {"a": 8.767, "b": 8.794, "c": 9.658}, "sites": [["Sc", "8l", 0, 0.1988, 0.1708], ["Sc", "8m", 0.3017, 0, 0.2411], ["Sc", "8n", 0.3176, 0.2832, 0], ["Rh", "4e", 0.1664, 0, 0], ["Rh", "4i", 0, 0, 0.364], ["Ag", "2b", 0, 0.5, 0.5], ["Ag", "2d", 0.5, 0, 0.5]], "relaxed_in": "r²SCAN", "starting_structure": "a calculated one from the Alexandria database"}, "ground_state": {"method": "r²SCAN", "program": "dft", "energy_above_hull_meV_per_atom": 43, "magnetic_order": "none"}, "notes_on_the_results": {"notes": ["The plasma frequency is 1.76 eV along b, 1.61 along c and 1.32 along a, with a root mean square of 1.58. On their own k-mesh, these sums have 1.04 states per eV and atom at the Fermi level.", "The resistivity times λ is 25.4 × 10⁻¹⁶ Ω m² along b, 27.6 along c and 39.3 along a, with a harmonic mean of 29.7."]}, "run_times": {"this_property": ["r²SCAN single point with band energies, 10 runs (18 atoms, 5×5×5 k-mesh): from 13 s (bands at 38 k-points) to 3.1 min (bands at 864 k-points) on 16 vCPUs, summing to 11 min.", "BoltzTraP2, band interpolation and Boltzmann transport, 5 runs (18 atoms, 12 bands): from 4 s (38 irreducible k-points) to 18 s (1,728 irreducible k-points) on 4 vCPUs (Intel Xeon), summing to 39 s.", "Together these used 3.0 vCPU-hours."]}}